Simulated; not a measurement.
{"formula": "Zr5Co2Cu", "space_group": "I4/mcm", "property": "a calculation that gave no result", "of": {"calculation": "a calculation of field gradients", "settings": {"element": "Cu", "spin_orbit": false}}, "method": {"name": "a calculation of field gradients, for the crystal as relaxed in r²SCAN", "program": "dft"}, "notes": ["The remaining notes are on the crystal's structure and ground state.", "r²SCAN puts the magnetic metals Cr, Fe and Co too low in energy beside many of their compounds, so one that has been made can seem unstable, most of all where that element is among its competing phases."], "caution": "The crystal's structure or ground state is in some doubt; see the notes after the results.", "structure": {"cell": {"a": 7.287, "c": 11.03}, "sites": [["Zr", "4c", 0, 0, 0], ["Zr", "16l", 0.1564, 0.6564, 0.1433], ["Co", "8h", 0.3693, 0.8693, 0], ["Cu", "4a", 0, 0, 0.25]], "relaxed_in": "r²SCAN", "starting_structure": "a calculated one from the Alexandria database"}, "ground_state": {"method": "r²SCAN", "program": "dft", "energy_above_hull_meV_per_atom": 81, "magnetic_order": "antiferromagnetic"}, "notes_on_the_results": {"notes": ["The electrons settled in another state when they were calculated again.", "The remaining notes are on the crystal's structure and ground state.", "DFT often gives a metal weak moments that the real one lacks, so this one's may not be real."]}, "run_times": {"this_calculation": ["r²SCAN single point with electric field gradients, 4 runs (32 atoms, spin-polarised): from 2.2 min to 7.6 min (both of those: 96 k-points) on 16 vCPUs, summing to 18 min."]}}